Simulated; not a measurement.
{"formula": "SiSe2", "space_group": "Ibam", "property": "core-level shift in X-ray photoemission", "of": {"line": "Si 2p", "reference": "silicon, in space group 227"}, "method": {"name": "r²SCAN without spin–orbit coupling, with a core electron taken out of one atom in a supercell of 48 atoms, and the valence electrons relaxed (ΔSCF). Our own script subtracts the reference crystal's result", "program": "VASP 6.6.1, with our DFT code and pydefect 0.10.1 for a charged supercell's images", "known_error": "In our tests on 31 lines of mostly covalent crystals with a gap and no oxygen or halogen, it missed the measured shifts by 0.3 eV on average, usually too high, and by about 0.9 in diamond, AlN and ZnS, while in ionic oxides most shifts were about 1 eV too high."}, "notes": ["The hole leaves the supercell charged. The screening part includes a correction of +0.39 eV for its periodic images, with the electrons' permittivity of 4.0 to 6.1 that our DFT code gives in r²SCAN.", "Counted from the valence band's top, as the known error's measurements of such crystals are too, a shift tells as much of that top as of the atom's charge. Counted from the Fermi level, as most spectra are, the line would lie higher by up to that top's real distance from the conduction band. The top is r²SCAN's, whose error differs between kinds of state, so a small shift between two crystals with unlike tops may be the functional's.", "The reference is counted from its valence band's top, so the shift is higher than it would be from its Fermi level, by up to its gap. The reference's hole is corrected for its periodic images, and that is subtracted with it.", "A positive shift is a higher binding energy than the reference's. The initial-state part is from the level's depth in the ground state, and the screening part is positive where the hole is screened less well than in the reference. Satellites, vibrations and surfaces are left out.", "The level's depth is from the crystal's own cell, and the screening part from two runs of the supercell with the same settings, with the hole and without. There the hole's atom is a species of its own, and the others may have softer PAW files.", "The reference was calculated at its measured structure.", "The remaining notes are on the crystal's structure and ground state.", "A real form can lie above another if it is made at high pressure or temperature. DFT can also misrank two forms, as r²SCAN puts rutile above anatase, and hcp Co above bcc.", "The gap in r²SCAN+rVV10 is typically 20 to 30% too narrow, by our tests."], "caution": "The crystal's structure or ground state is in some doubt; see the notes after the results.", "values": {"binding_energy_from_the_valence_band_top_eV": 100.54, "binding_energy_shift_eV": 1.75, "initial_state_part_eV": 1.17, "screening_part_eV": 0.58, "counted_from": "the valence band's top", "reference_counted_from": "the valence band's top"}, "structure": {"cell": {"a": 5.999, "b": 9.57, "c": 5.849}, "sites": [["Si", "4a", 0, 0, 0.25], ["Se", "8j", 0.2146, 0.1244, 0]], "relaxed_in": "r²SCAN+rVV10", "starting_structure": "a measured one from the Crystallography Open Database"}, "ground_state": {"method": "r²SCAN+rVV10", "program": "our DFT code", "energy_above_hull_meV_per_atom": 15, "magnetic_order": "none"}, "notes_on_the_results": {"notes": ["The remaining notes are on the crystal's structure and ground state.", "The crystal lies 15 meV per atom above another structure of this formula, one built by analogy with a form of SiS₂, in space group P2_1/c, whose strongest bonds, judged by their lengths, form layers."]}, "run_times": {"this_property": ["Our DFT code, r²SCAN DFPT permittivity and Born charges with their ground state (6 atoms, 5×5×5 k-mesh, 5×5×5 k-mesh for the density and further k-points of its own for the field's response): 10 s on 16 vCPUs (AMD EPYC).", "Our DFT code, r²SCAN DFPT permittivity and Born charges with their ground state (2 atoms, 9×9×9 k-mesh, 9×9×9 k-mesh for the density and further k-points of its own for the field's response): 3 s on 4 vCPUs (AMD EPYC).", "pydefect, image-charge correction, 2 runs: 2 s each on 4 vCPUs (AMD EPYC).", "Its runs, timed or not, include those on its reference."]}}